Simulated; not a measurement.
{"formula": "Sc3Zn2Ga", "space_group": "P-3m1", "property": "electric field gradients and quadrupole couplings", "method": {"name": "r²SCAN", "program": "dft", "known_error": "In our tests on 74 crystals, 83 quadrupole couplings of various elements lay typically 10% from the measured ones, and within 25% four times in five, though small ones can be far off."}, "notes": ["The gradients are for atoms at rest. Vzz is the tensor's principal value of largest size. A coupling is the size of eQVzz/h, for the isotope's tabulated quadrupole moment Q (Stone, IAEA, INDC(NDS)-0833, 2021). A site's number counts its element's sites in the structure's order."], "caution": "Some of these results are doubtful; see the notes after them.", "values": {"sites": {"Sc1": {"Vzz_1e21_V_per_m2": 0.57, "asymmetry": 0.0, "isotope": "45Sc", "quadrupole_coupling_size_MHz": 3.02, "highest_NQR_line_MHz": 0.648}, "Sc2": {"Vzz_1e21_V_per_m2": -0.21, "asymmetry": 0.0, "isotope": "45Sc", "quadrupole_coupling_size_MHz": 1.14, "highest_NQR_line_MHz": 0.244}, "Zn": {"Vzz_1e21_V_per_m2": 0.32, "asymmetry": 0.0, "isotope": "67Zn", "quadrupole_coupling_size_MHz": 0.935, "highest_NQR_line_MHz": 0.28}, "Ga": {"Vzz_1e21_V_per_m2": 0.06, "asymmetry": 0.0, "Vzz_axis": "along c (towards a neighbouring Sc)", "isotope": "69Ga", "quadrupole_coupling_size_MHz": 0.245, "highest_NQR_line_MHz": 0.122}}}, "structure": {"cell": {"a": 4.709, "c": 5.783}, "sites": [["Sc", "1a", 0, 0, 0], ["Sc", "2d", "1/3", "2/3", 0.3355], ["Zn", "2d", "1/3", "2/3", 0.8474], ["Ga", "1b", 0, 0, 0.5]], "relaxed_in": "r²SCAN", "starting_structure": "a calculated one from the Alexandria database"}, "ground_state": {"method": "r²SCAN", "program": "dft", "energy_above_hull_meV_per_atom": 0, "magnetic_order": "none"}, "notes_on_the_results": {"notes": ["By Löwdin's projections, Ga's p orbital along the axis of Vzz holds 1.04 electrons, and the two across it 1.04 each on average. These counts move charge from anions to cations, so they compare only between sites with like neighbours, and to about 0.03 electron. In our tests an imbalance of under 0.2 electron followed the gradient poorly.", "At Sc1, Sc2 and Zn, a coarser mesh of k-points may change the gradient by up to a quarter, or by 0.04 × 10²¹ V/m² where it is small."]}, "run_times": {"this_property": ["r²SCAN single point with electric field gradients (6 atoms, 3,888 k-points): 11 s on 16 vCPUs (AMD EPYC).", "r²SCAN single point with electric field gradients (6 atoms, 2,112 k-points): 22 s on 4 vCPUs (AMD EPYC).", "r²SCAN single point (6 atoms, 972 k-points): 15 s on 4 vCPUs (AMD EPYC).", "Together these used 5.4 vCPU-minutes."]}}